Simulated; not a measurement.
{"material": "amorphous Nb₃₉La₃₇Ti₂₄ oxide", "nominal_atomic_percent": {"La": 12.29, "Nb": 12.96, "O": 66.78, "Ti": 7.97}, "how_its_cells_were_made": "The learned potential PET-MAD-S 1.6 cooled 6 melts of about 101 atoms (starting temperature 3800 to 4000 K) at 83 to 89 K/ps, with its pressure corrected to DFT's, to 45% of their starting temperature, and then to 300 K in a few ps. VASP, in r²SCAN+rVV10 without spin, then relaxed each glass's atoms and volume at 0 K. Springs kept the hot anions from pairing. So fast a quench leaves more disorder than a real glass has, and the composition may really crystallise or unmix.", "cell": "Number 4 of 6. One cell's values scatter about the glass's.", "atoms_in_the_cell": {"La": 12, "Nb": 12, "O": 64, "Ti": 8}, "structure": {"method": "A learned potential's quench, last relaxed in r²SCAN+rVV10 by our DFT code.", "cubic_cell_side_angstrom": 10.844, "positions_angstrom": {"La": [[6.07, 5.96, 1.67], [6.9, 5.88, 8.74], [1.89, 6.7, 0.7], [8.34, 2.83, 4.94], [7.64, 2.02, 0.53], [7.05, 10.62, 6.78], [9.91, 7.12, 3.72], [2.71, 6.69, 7.48], [0.17, 0.08, 0.23], [4.09, 9.66, 1.88], [4.35, 3.36, 6.21], [1.77, 1.14, 4.07]], "Nb": [[5.49, 1.8, 3.36], [9.64, 10.72, 3.34], [9.62, 2.1, 8.19], [3.72, 9.82, 5.88], [0.38, 3.88, 2.08], [6.2, 9.15, 9.7], [1.96, 1.18, 7.67], [3.09, 6.49, 4.0], [10.72, 9.68, 6.86], [6.93, 5.97, 5.18], [9.38, 5.28, 0.19], [3.39, 2.97, 1.65]], "O": [[1.72, 10.55, 6.22], [10.07, 3.42, 6.45], [5.52, 2.94, 8.99], [2.38, 4.58, 2.1], [0.29, 3.85, 3.94], [5.82, 10.81, 3.05], [9.17, 0.66, 1.71], [6.92, 7.51, 10.56], [9.51, 3.52, 1.39], [10.74, 5.82, 1.81], [7.98, 10.67, 4.54], [1.74, 2.54, 6.08], [8.09, 5.21, 4.0], [2.86, 3.08, 8.17], [2.52, 5.19, 9.62], [10.18, 1.38, 4.3], [3.48, 8.99, 7.63], [1.09, 10.2, 8.69], [8.49, 6.57, 1.43], [9.5, 6.26, 9.43], [0.5, 10.32, 2.71], [0.86, 5.04, 7.65], [3.79, 6.98, 2.2], [6.66, 4.49, 6.3], [5.27, 5.89, 4.27], [7.67, 4.56, 10.73], [3.16, 10.08, 4.09], [8.36, 6.35, 6.89], [6.5, 8.32, 8.08], [10.78, 0.93, 7.14], [3.47, 2.85, 10.66], [1.47, 7.08, 3.41], [2.6, 5.13, 5.32], [4.6, 5.32, 7.85], [0.22, 7.83, 7.4], [10.0, 8.72, 0.38], [1.29, 2.24, 1.72], [3.81, 2.75, 4.0], [10.33, 9.3, 5.06], [2.15, 9.62, 0.41], [7.49, 7.81, 4.86], [9.16, 1.18, 9.74], [3.35, 7.76, 5.32], [5.93, 0.09, 8.82], [7.2, 2.4, 2.86], [0.83, 2.04, 9.12], [5.47, 1.05, 0.39], [3.87, 0.8, 6.57], [6.04, 1.89, 5.15], [0.54, 4.54, 10.83], [8.61, 8.99, 2.73], [2.04, 7.7, 9.47], [10.66, 5.92, 5.62], [3.61, 1.17, 2.21], [5.52, 9.53, 5.34], [4.46, 8.98, 10.34], [5.05, 5.4, 10.51], [3.18, 0.54, 9.13], [6.16, 8.33, 2.36], [9.85, 3.79, 9.02], [9.08, 9.85, 7.57], [8.05, 1.9, 7.19], [5.15, 3.52, 1.95], [7.49, 9.94, 0.05]], "Ti": [[8.35, 8.48, 0.87], [4.16, 4.32, 9.41], [6.88, 9.24, 3.77], [1.14, 3.92, 9.16], [0.71, 4.16, 5.79], [2.63, 9.39, 9.45], [4.79, 1.39, 9.64], [10.09, 6.27, 7.38]]}}, "density": {"method": "The volume that VASP's r²SCAN+rVV10 gave after the learned potential's quench.", "known_error": "It was 4% from the measured density (root mean square) in 45 oxide glasses and dense films.", "g_per_cm3": 5.45}, "thermal_conductivity": {"method": "Calculated by the harmonic theory of Allen and Feldman, in r²SCAN+rVV10 without spin, by our plane-wave PAW DFT code. That relaxed the cell's atoms again at its volume, to 0.003 eV/Å, and found its force constants by perturbation theory, at 500 eV and Γ. They were interpolated to 4×4×4 wavevectors, with the long-ranged forces of the Born charges. A mode's diffusivity sums its couplings to the others by the heat flux, and we gave that sum's delta function a Gaussian's standard deviation of 1.1 meV, which is four spacings of the lower half of the modes. The modes have Bose–Einstein statistics, and the structure is frozen at every temperature. Anharmonicity, the long free paths of sound waves, any electrons' heat and a film's interfaces are left out.", "known_error": "It usually reads low, and it failed its check on films. For about 55 bulk oxide glasses at room temperature, it gave a median 0.8 of the measured value, and 0.65 to 1.1 for eight in ten. About a quarter of those were measured as diffusivities, which we multiplied by our own heat capacities. For 19 oxide and nitride films the median was 0.8 too, but that range was 0.5 to 1.6, and it predicted the changes between one laboratory's films no better than assuming none. In–Zn and In–Ga–Zn oxides read 0.45 to 0.75, and no oxide of Hf or Zr could be checked. Other temperatures are nearly unchecked, and the cold values can be much lower still, as Si₃N₄'s was at 100 K.", "at_300_k_w_per_m_k": 0.806, "along_x_y_and_z_at_300_k_w_per_m_k": [0.839, 0.786, 0.793], "by_temperature_w_per_m_k": {"100 K": 0.401, "150 K": 0.555, "200 K": 0.668, "250 K": 0.748, "300 K": 0.806, "400 K": 0.879, "500 K": 0.919, "600 K": 0.944}}, "dielectric_response": {"method": "Perturbation theory in r²SCAN+rVV10 by our DFT code, on a shifted 2×2×2 mesh, with the ions' part from the harmonic modes at Γ. One soft mode can dominate that part in a cell.", "known_error": "These weren't themselves checked against measurements. In 356 oxide cells both constants were a median 2% above those of a method in VASP, whose static constant erred by about 25% against measured oxides. That one was 1.6 to 1.8 times too high for five of nine films with much La or Zr, and only 0.4 to 0.6 of the four highest measured constants, those of Nb₂O₅, SrTa₂O₆, LaLuO₃ and a bismuth borate.", "electronic_dielectric_constant": 4.8, "static_dielectric_constant": 26.0, "mean_born_charges_e": {"La": 4.47, "Nb": 5.66, "O": -2.53, "Ti": 5.01}}, "run_times": ["r²SCAN+rVV10 relaxation, perturbation theory with a field and Allen–Feldman sums in our DFT code (96 atoms): 514 s on 16 vCPUs (AMD EPYC)."]}